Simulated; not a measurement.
{"reaction": "[MoO(OH)₃(H₂O)] + C₂H₄O₂ ⇌ [MoO(C₂H₃O₂)(OH)₂(H₂O)₂]", "what": "Exchange of hydroxide, oxide or water for C₂H₄O₂, to give Mo(V) with 1 × acetate, at a net charge of 0", "ligand": {"name": "acetate", "as_a_neutral_molecule": "C₂H₄O₂", "SMILES_without_its_movable_protons,_and_with_its_donors_numbered": "[O-:1]C(C)=[O:2]"}, "about": "An equilibrium in water at 25 °C and infinite dilution, of the sort that decides what wet etches, cleans and polishes dissolve and keep in solution. A complex here has one central atom, and is given in its lowest form found, with whatever number of bound waters that has. Ions and ligands are crossed to fill series, so many of these species would really precipitate, polymerise or react further, or form too slowly to be seen, and none of that is considered.", "series": ["Exchange of hydroxide, oxide or water for C₂H₄O₂, to give M(V) with 1 × acetate, at a net charge of 0", "Exchange of hydroxide, oxide or water for L, with a charge of 0, to give Mo(V) with 1 × L, at a net charge of 0", "Exchange of hydroxide, oxide or water for C₂H₄O₂, to give Mo(V) with n × acetate, at a net charge of 0", "Exchange of hydroxide, oxide or water for C₂H₄O₂, to give Mo(V) with 1 × acetate, at a net charge of q"], "method": {"solvent": "There are two models of the water, both inside a continuum. The fuller one gives each solute 12 explicit outer waters, beyond any that are bound to its centre. The other has no outer waters. The continuum has no hydrogen bonds, and hydrates small or highly charged ions too weakly, so without outer waters a reaction that neutralises charge is often too favourable by many powers of ten.", "structures": "The learned potential OrbMol-v2, with a cheap continuum and corrections from DFT, searched the number of bound waters, the donors, the protons' places, the shape and the conformation. The lowest forms were then relaxed in B3LYP-D4 by PySCF, in C-PCM water with SMD's radii, with def2-SVP on H to F, def2-TZVP on heavier atoms (less the main groups' f functions), and diffuse functions on N, chalcogens and halogens. They were ranked by their free energy in ωB97M-V, the main method, less 8 kJ/mol for each bound water, which is our estimate of its gain from outer waters. The lowest was given outer waters, as were any close second and any likely form with one or two more bound waters, which may last only among outer ones. The lowest of those was then taken, by that method and the potential's vibrations, or by DFT's own where those were in doubt. It's used in every method. The model with no outer waters uses the form from which that cluster was begun, which needn't be its own lowest. Except under its clusters, a species is described below as it is with no outer waters.", "outer_waters": "The learned potential searched about 250 arrangements of the outer waters on that form, and B3LYP-D4 relaxed the whole of the likeliest cluster in which the solute keeps its protons and ligands. Its vibrations are from one-sided differences of DFT's forces, less the potential's estimate of their anharmonic error. A solute X has the chemical potential of X(H₂O)₁₂, less that of (H₂O)₁₂ at a twelfth of the liquid's concentration. One minimum so stands for the liquid's many arrangements. Bound waters may come off as it relaxes, which leaves more than 12 outer ones, and those further ones are subtracted at water's own chemical potential. The solute's conformation isn't searched again among the waters, so it may keep an inner hydrogen bond that they would really open. A free ligand, or an ion with only water's ligands, usually has the mean of two or three independent searches. Any CCSD(T) value with outer waters is ωB97M-V's, plus what CCSD(T) changes in the reaction without them, in which each proton is for this counted as H₃O⁺ less H₂O. There is none if a species has another form among the waters.", "free_energies": "All methods share the terms for nuclear motion: a rigid rotor with B3LYP-D4's unscaled harmonic vibrations, from differences of its forces, with Grimme's free-rotor entropy for modes under about 100 cm⁻¹. Small imaginary wavenumbers, which waters' nearly free turns often give, count as real. The terms include the spin's multiplicity and the symmetry number, which for a complex and its clusters is that of its donors on the nearest ideal polyhedron, halved if it's chiral and its ligand isn't. A linear complex has the whole molecule's, if that is larger. Other forms, conformers and orbital degeneracy aren't counted. Solutes are at 1 mol/L, and water is the pure liquid.", "stand_ins": "So it searched again, with a closed-shell element standing in for the centre, for the outer waters of [MoO(OH)₃(H₂O)], and for the outer waters of [MoO(C₂H₃O₂)(OH)₂(H₂O)₂]. DFT relaxed both results with the real element, and the second was taken if it was clearly lower or a new form.", "energies": "Final energies are single points by PySCF, in the def2-TZVPD basis with density fitting, in SMD's continuum of water at 25 °C, with SMD18's radii for Br and I and at least 2 Å for each metal. Elements past Kr have def2's scalar-relativistic core potentials, and there is no other relativity, no spin–orbit coupling and no counterpoise correction. The second continuum is C-PCM, with 1.2 times the van der Waals radii (1.32 Å for H, and at least 2.4 Å for metals) and no surface tensions. The values in a vacuum are on the same structures. There most ions with two or more negative charges don't bind their last electrons, which only the basis holds in. Open shells are unrestricted. Several fillings of the centre's open shell were tried where its levels lie close.", "water": "With outer waters, a water molecule's chemical potential is the step from (H₂O)₁₂ to (H₂O)₁₃, by the means of about 16 searches of each. Without them, it's that of one molecule in the continuum, at 55.34 mol/L.", "properties": "Charges, spins and Wiberg's bond orders are of ωB97M-V's orbitals in SMD, in intrinsic atomic orbitals that are built on the free atoms' Hartree–Fock orbitals. The frontier levels are that calculation's too, where the lowest empty one is often a diffuse state, and the dipole is about the centre of mass.", "tests": "Of 464 species that were searched again with twice the starts, 13 came out over 14 kJ/mol lower with outer waters, which is 2.5 powers of ten in a constant, and 13 as much higher. The largest fall was 25 kJ/mol. Of 925 searches of outer waters on ions that had several, 1 ended over 25 kJ/mol above their middle one, or the lower of two. Such a stray is left out, but wouldn't be noticed in a complex with a ligand, which nearly always has only one. In 189 reactions with no outer waters, ωB97M-V/def2-QZVPPD was 2.9 kJ/mol from the main method on average (4.2% of their free energies' mean size). In 189 reactions with no outer waters, ωB97M-V by Psi4 was 0.9 kJ/mol from the main method on average (1.3% of their free energies' mean size).", "runs": "The runs below include those on rival forms, whose warnings needn't apply to the forms that are used."}, "results": [{"model": "with 12 outer waters", "equation": "[MoO(OH)₃(H₂O)] + C₂H₄O₂ ⇌ [MoO(C₂H₃O₂)(OH)₂(H₂O)₂]", "known_error": "We found too few measured constants of this sort to check it. As a rough guide, this is the check of our binding constants. Against 553 binding constants that were measured, or follow from measured constants, ωB97M-V's values with 12 outer waters were 2.5 powers of ten off on average (50% of their mean size), with a mean error of +1.8.", "scatter": "Independent searches of one solute's outer waters scatter by about 6 kJ/mol, which here is a standard deviation of about 1.4 in the value.", "log₁₀ K of exchange": {"ωB97M-V": 3.7, "PBE0-D3(BJ)": 1.5, "r²SCAN-D4": 2.1}, "agreement": "The 3 methods agree in sign, and span 2.2, or 59% of ωB97M-V's value. They share the structures and the model of the water, whose errors aren't in that spread."}, {"model": "with no outer waters", "equation": "[MoO(OH)₃(H₂O)] + C₂H₄O₂ ⇌ [MoO(C₂H₃O₂)(OH)₂(H₂O)₂]", "known_error": "We found too few measured constants of this sort to check it. As a rough guide, this is the check of our binding constants. Against 553 binding constants that were measured, or follow from measured constants, ωB97M-V's values with no outer waters were 9.3 powers of ten off on average (185% of their mean size), with a mean error of +9.3.", "log₁₀ K of exchange": {"ωB97M-V": -0.1, "PBE0-D3(BJ)": -0.6, "r²SCAN-D4": 0.3, "LC-ωPBE-D3(BJ)": -0.4}, "agreement": "The 4 methods differ in sign, and span 0.9. They share the structures and the model of the water, whose errors aren't in that spread.", "in_another_continuum": {"ωB97M-V in C-PCM": 0.7}}], "free_energy's_parts_kJ_per_mol": {"ωB97M-V energy in a vacuum": -26.6, "ωB97M-V SMD solvation": -17.5, "B3LYP-D4 nuclear motion, with spin and symmetry": 44.8, "total with no outer waters": 0.8, "ωB97M-V change to the model with outer waters": -21.9, "total with 12 outer waters": -21.1}, "species": [{"species": "[MoO(OH)₃(H₂O)]", "spin": "doublet", "spins_tried": ["doublet"], "ωB97M-V_⟨S²⟩": 0.755, "coordination_number": 5, "shape": "distorted trigonal bipyramidal", "opposite_each_other": ["H₂O and OH"], "bonds_to_the_centre": [{"donor": "O", "B3LYP-D4_lengths_Å": [1.694], "ωB97M-V_bond_orders": [1.79]}, {"donor": "OH", "B3LYP-D4_lengths_Å": [1.934, 1.94, 1.941], "ωB97M-V_bond_orders": [0.76, 0.72, 0.72]}, {"donor": "H₂O", "B3LYP-D4_lengths_Å": [2.186], "ωB97M-V_bond_orders": [0.29]}], "ωB97M-V_charges_e": {"Mo": 1.84, "OH, on average": -0.47, "O": -0.63, "H₂O": 0.2}, "ωB97M-V_spin_on_the_centre": 0.99, "most_positive_proton": {"on": "O", "ωB97M-V_charge_e": 0.447, "B3LYP-D4_bond_length_Å": 0.973}, "ωB97M-V_levels_eV": {"highest filled": -9.042, "lowest empty": 0.038}, "ωB97M-V_dipole_D": 5.9, "ωB97M-V_SMD_solvation_energy_kJ_per_mol": -112.2, "B3LYP-D4_zero_point_energy_kJ_per_mol": 178.0, "symmetry_number": 1, "searched": {"relaxations by the learned potential": 264, "constitutions ranked by DFT": 15, "forms that DFT began to relax": 6}, "other_forms": [{"form": "[MoO(OH)₃(H₂O)₂]", "spin": "doublet", "shape": "octahedral", "donors": {"O": 1, "OH": 3, "H₂O": 2}, "free_energy_above_it_with_no_outer_waters_kJ_per_mol": {"ωB97M-V": 12.3, "PBE0-D3(BJ)": 17.5, "r²SCAN-D4": 11.6, "LC-ωPBE-D3(BJ)": 15.5}}], "forms_compared_with_outer_waters": {"about": "Each is from its own search, and as DFT left it. Their free energies are by ωB97M-V and the learned potential's vibrations, and are unsure by about 10 kJ/mol. ", "forms": [{"form": "[MoO(OH)₃(H₂O)]", "spin": "doublet", "shape": "trigonal bipyramidal", "donors": {"OH": 3, "O": 1, "H₂O": 1}, "free_energy_kJ_per_mol": 0}, {"form": "[MoO(OH)₃(H₂O)₂]", "spin": "doublet", "shape": "octahedral", "donors": {"O": 1, "OH": 3, "H₂O": 2}, "free_energy_kJ_per_mol": 7}]}, "its_clusters_with_outer_waters": [{"hydrogen_bonds_given_to_the_outer_waters": 5, "hydrogen_bonds_taken_from_them": 6, "ωB97M-V_charge_on_them_e": 0.0, "B3LYP-D4_bonds_to_the_centre_Å": {"O": [1.686], "OH": [1.956, 1.964, 1.967], "H₂O": [2.107]}, "ωB97M-V_chemical_potential_less_that_with_no_outer_waters_kJ_per_mol": -11.5}, {"hydrogen_bonds_given_to_the_outer_waters": 5, "hydrogen_bonds_taken_from_them": 5, "ωB97M-V_charge_on_them_e": 0.06, "B3LYP-D4_bonds_to_the_centre_Å": {"O": [1.688], "OH": [1.952, 1.966, 1.971], "H₂O": [2.087]}, "ωB97M-V_chemical_potential_less_that_with_no_outer_waters_kJ_per_mol": -6.6}]}, {"species": "C₂H₄O₂", "spin": "singlet", "the_ligands'_movable_protons_are_on": {"carboxyl O": 1}, "most_positive_proton": {"on": "O", "ωB97M-V_charge_e": 0.427, "B3LYP-D4_bond_length_Å": 0.976}, "ωB97M-V_most_negative_donor's_charge_e": -0.61, "ωB97M-V_levels_eV": {"highest filled": -10.77, "lowest empty": 0.988}, "ωB97M-V_dipole_D": 2.73, "ωB97M-V_SMD_solvation_energy_kJ_per_mol": -27.4, "B3LYP-D4_zero_point_energy_kJ_per_mol": 159.4, "symmetry_number": 1, "searched": {"relaxations by the learned potential": 132, "constitutions ranked by DFT": 1, "forms that DFT began to relax": 3}, "its_clusters_with_outer_waters": [{"hydrogen_bonds_given_to_the_outer_waters": 1, "hydrogen_bonds_taken_from_them": 2, "ωB97M-V_charge_on_them_e": 0.03, "ωB97M-V_chemical_potential_less_that_with_no_outer_waters_kJ_per_mol": 9.3}, {"hydrogen_bonds_given_to_the_outer_waters": 1, "hydrogen_bonds_taken_from_them": 3, "ωB97M-V_charge_on_them_e": -0.03, "ωB97M-V_chemical_potential_less_that_with_no_outer_waters_kJ_per_mol": 13.1}, {"hydrogen_bonds_given_to_the_outer_waters": 1, "hydrogen_bonds_taken_from_them": 2, "ωB97M-V_charge_on_them_e": 0.03, "ωB97M-V_chemical_potential_less_that_with_no_outer_waters_kJ_per_mol": 9.5}]}, {"species": "[MoO(C₂H₃O₂)(OH)₂(H₂O)₂]", "spin": "doublet", "spins_tried": ["doublet"], "ωB97M-V_⟨S²⟩": 0.756, "coordination_number": 6, "shape": "distorted octahedral", "opposite_each_other": ["H₂O and O", "H₂O and OH", "OH and carboxyl O of C₂H₃O₂"], "bonds_to_the_centre": [{"donor": "carboxyl O of C₂H₃O₂", "B3LYP-D4_lengths_Å": [2.064], "ωB97M-V_bond_orders": [0.45]}, {"donor": "O", "B3LYP-D4_lengths_Å": [1.688], "ωB97M-V_bond_orders": [1.86]}, {"donor": "OH", "B3LYP-D4_lengths_Å": [1.916, 1.941], "ωB97M-V_bond_orders": [0.83, 0.73]}, {"donor": "H₂O", "B3LYP-D4_lengths_Å": [2.212, 2.407], "ωB97M-V_bond_orders": [0.27, 0.17]}], "ωB97M-V_charges_e": {"Mo": 1.79, "C₂H₃O₂": -0.59, "O": -0.57, "OH, on average": -0.46, "H₂O, on average": 0.15}, "ωB97M-V_spin_on_the_centre": 0.98, "most_positive_proton": {"on": "O", "ωB97M-V_charge_e": 0.444, "B3LYP-D4_bond_length_Å": 0.973}, "ωB97M-V_levels_eV": {"highest filled": -8.957, "lowest empty": -0.017}, "ωB97M-V_dipole_D": 13.79, "ωB97M-V_SMD_solvation_energy_kJ_per_mol": -157.1, "B3LYP-D4_zero_point_energy_kJ_per_mol": 341.1, "symmetry_number": 0.5, "searched": {"relaxations by the learned potential": 176, "constitutions ranked by DFT": 21, "forms that DFT began to relax": 9}, "other_forms": [{"form": "[MoO(C₂H₃O₂)(OH)₂(H₂O)]", "spin": "doublet", "shape": "square pyramidal", "donors": {"carboxyl O of C₂H₃O₂": 1, "O": 1, "OH": 2, "H₂O": 1}, "free_energy_above_it_with_no_outer_waters_kJ_per_mol": {"ωB97M-V": -7.0, "PBE0-D3(BJ)": -14.4, "r²SCAN-D4": -7.9, "LC-ωPBE-D3(BJ)": -11.5}}, {"form": "[MoO(C₂H₄O₂)(OH)₃]", "spin": "doublet", "shape": "trigonal bipyramidal", "donors": {"carboxyl O of C₂H₄O₂": 1, "OH": 3, "O": 1}, "the_ligands'_movable_protons_are_on": {"carboxyl O": 1}, "free_energy_above_it_with_no_outer_waters_kJ_per_mol": {"ωB97M-V": 0.0, "PBE0-D3(BJ)": -7.6, "r²SCAN-D4": -2.4, "LC-ωPBE-D3(BJ)": -4.3}}], "B3LYP-D4_harmonic_wavenumbers_cm⁻¹": "40 48 73 96 128 130 153 163 172 180 186 212 237 248 271 284 294 306 344 402 478 534 548 575 608 637 660 667 690 750 937 970 1020 1045 1048 1318 1385 1408 1422 1571 1588 1624 3046 3127 3168 3373 3726 3752 3757 3798 3831", "B3LYP-D4_atoms_Å": "Mo 0.000 0.000 0.000; O 0.212 0.643 1.950; C -0.283 1.652 2.612; C 0.103 1.700 4.067; O -1.014 2.511 2.095; H -0.208 0.765 4.557; H -0.358 2.559 4.569; H 1.200 1.762 4.147; O -1.170 -1.193 0.243; O 0.564 -0.175 -1.849; O 1.910 1.464 0.005; O -0.992 1.575 -0.455; O 1.670 -1.381 0.441; H 0.190 0.461 -2.482; H 2.581 1.254 -0.665; H 2.388 1.512 0.849; H -1.175 2.097 0.365; H 2.171 -1.211 1.257; H 2.331 -1.503 -0.263", "its_clusters_with_outer_waters": [{"hydrogen_bonds_given_to_the_outer_waters": 5, "hydrogen_bonds_taken_from_them": 4, "ωB97M-V_charge_on_them_e": 0.15, "B3LYP-D4_bonds_to_the_centre_Å": {"carboxyl O of C₂H₃O₂": [2.092], "O": [1.687], "OH": [1.942, 1.969], "H₂O": [2.159, 2.266]}, "ωB97M-V_chemical_potential_less_that_with_no_outer_waters_kJ_per_mol": -20.3}], "the_first_cluster's_B3LYP-D4_atoms_Å": "Mo 0.000 0.000 0.000; O -0.062 0.034 2.091; C -0.266 1.007 2.936; C -0.051 0.643 4.382; O -0.611 2.146 2.589; H -0.754 -0.156 4.663; H -0.200 1.513 5.033; H 0.966 0.243 4.510; O -1.273 -1.099 -0.138; O 0.608 0.236 -1.858; O 1.850 1.178 0.569; O -0.853 1.742 -0.089; O 1.512 -1.539 0.083; H 0.459 1.128 -2.240; H 2.293 1.822 -0.039; H 2.483 0.884 1.275; H -0.887 2.128 0.820; H 1.888 -1.822 0.968; H 1.251 -2.366 -0.412; O 2.885 2.980 -1.157; H 3.546 2.557 -1.769; H 3.324 3.757 -0.782; O 3.382 0.282 2.587; H 4.337 0.270 2.421; H 3.111 -0.668 2.614; O 0.591 -3.612 -1.293; H 1.216 -4.271 -1.630; H 0.267 -3.102 -2.089; O 4.507 1.634 -2.851; H 5.407 1.497 -2.518; H 4.056 0.757 -2.749; O 3.052 -0.656 -2.543; H 3.340 -1.199 -1.794; H 2.155 -0.317 -2.269; O -0.985 -4.229 0.912; H -0.876 -5.174 1.096; H -0.449 -4.062 0.103; O 2.252 -2.124 -4.739; H 2.656 -3.005 -4.731; H 2.653 -1.650 -3.972; O 2.438 -2.279 2.447; H 1.551 -2.526 2.813; H 2.993 -3.095 2.445; O -0.192 -2.618 3.034; H -0.484 -3.182 2.279; H -0.273 -1.697 2.710; O -0.159 -2.014 -3.322; H 0.025 -1.168 -2.852; H 0.609 -2.111 -3.930; O 4.023 -4.533 2.434; H 3.677 -5.223 1.846; H 4.910 -4.344 2.089; O 0.283 3.044 -2.223; H -0.211 2.771 -1.414; H 1.207 3.142 -1.906"}], "run_times": ["a search by a learned potential (OrbMol-v2, with a cheap continuum), with single points by B3LYP-D4 in C-PCM water in PySCF, 3 runs (3 to 14 atoms): 18 to 127 s each on 8 vCPUs (AMD EPYC).", "relaxation of the likeliest forms by B3LYP-D4 in C-PCM water, in PySCF, 2 runs (14 to 19 atoms): 350 to 780 s each on 8 vCPUs (AMD EPYC).", "a search by a learned potential (OrbMol-v2, with a cheap continuum), with single points and forces by B3LYP-D4 in C-PCM water in PySCF, 2 runs (14 to 22 atoms): 196 to 786 s each on 8 vCPUs (AMD EPYC, Intel Xeon).", "relaxation of the likeliest forms by B3LYP-D4 in C-PCM water, in PySCF, 2 runs (3 to 8 atoms): 17 to 38 s each on 4 vCPUs (AMD EPYC).", "vibrations by B3LYP-D4 in C-PCM water, in PySCF, 3 runs (3 to 11 atoms): 5 to 342 s each on 4 vCPUs (AMD EPYC).", "def2-TZVPD single points in PySCF, in four functionals in SMD water, and in ωB97M-V also in C-PCM and a vacuum, 11 runs (3 to 19 atoms): 11 to 759 s each on 4 vCPUs (AMD EPYC).", "vibrations by B3LYP-D4 in C-PCM water, in PySCF, 4 runs (14 to 19 atoms): 214 to 518 s each on 16 vCPUs (AMD EPYC, Intel Xeon).", "a search of outer waters by a learned potential (OrbMol-v2, with a cheap continuum), 9 runs (44 to 55 atoms): 547 to 1,144 s each on 32 vCPUs (AMD EPYC, Intel Xeon).", "relaxation with outer waters by B3LYP-D4 in C-PCM water, in PySCF, 15 runs (44 to 55 atoms): 288 to 2,945 s each on 16 vCPUs (AMD EPYC, Intel Xeon).", "a search of outer waters by a learned potential (OrbMol-v2, with a cheap continuum), with a closed-shell stand-in for the centre, 6 runs (47 to 55 atoms): 567 to 1,173 s each on 32 vCPUs (AMD EPYC, Intel Xeon).", "def2-TZVPD single points in PySCF, in three functionals in SMD water, 5 runs (47 to 52 atoms): 936 to 2,758 s each on 16 vCPUs (AMD EPYC, Intel Xeon).", "vibrations with outer waters by B3LYP-D4 in C-PCM water, in PySCF, 11 runs (44 to 55 atoms): 1,165 to 2,391 s each on 32 vCPUs (AMD EPYC, Intel Xeon).", "def2-TZVPD single points in PySCF, in three functionals in SMD water, 3 runs (44 atoms): 1,020 to 1,484 s each on 8 vCPUs (AMD EPYC, Intel Xeon).", "def2-TZVPD single points in PySCF, in three functionals in SMD water (55 atoms): 1,026 s on 32 vCPUs (AMD EPYC)."]}